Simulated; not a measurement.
{"formula": "SrMnTi(PO4)3", "space_group": "Cc", "property": "orbital make-up of the electronic states", "method": {"name": "r²SCAN+U (U = 1.7 eV on Mn and 1.4 eV on Ti), with Löwdin's projections of the states", "program": "our DFT code", "known_error": "In our tests on eleven compounds of Cr to Ni, VASP's U, which acts on other orbitals than our DFT code's, gave the d states 1 to 9 points more of the valence edge, in one made the lowest empty state another band's, and moved the d states' centre up by up to 0.4 eV and the anion's p down by up to 0.6 in the five where those were compared, while another choice of orbitals often changes a share by 10 to 60% of itself."}, "notes": ["Our DFT code projects the states on free atoms' orbitals, made orthogonal by Löwdin's method, and our own script averages over energy, so counts and shares are approximate.", "A shell's centre is the mean energy of the middle 80% of its filled states, over all its element's atoms, and its marks are the means around their 10% and 90% points. Its count includes its share of the bonds, so a formally empty shell has one too.", "What a shell has below the lowest energy that is counted, as in the 2s bands of N, O and F, is left out, so its count can be short.", "Energies are from the valence-band top, and states are counted down to −12 eV. A shell may have gaps between its marks, so its centre is a mean and needn't be a level. Weight in a distant band can pull a mark far out, and the centre too.", "The U lowers the filled states of the shell that it acts on and raises the empty ones, so these figures depend on its size.", "The shares of the highest filled and the lowest empty state are means over any states that are degenerate with them. Those within 0.3 eV can differ, since a flatter band nearby can outweigh that state.", "The rest of the states lies in shells that aren't named, such as most elements' outer s, or in no orbital, as between the atoms. Most metals' empty p shells aren't projected on, so their neighbours' counts and shares take in part of that weight.", "The empty d shell of Sr is projected on for the shares, and not for the counts.", "The d shell of Sr is wide enough to take in part of the neighbours' states, so its weight in the filled states can be too high.", "The remaining notes are on the crystal's structure and ground state.", "In our tests on oxides, the gap in r²SCAN with a U missed measured ones by 0.5 eV on average, and was about as often too wide as too narrow.", "r²SCAN+U can choose the wrong magnetic order, or give one to a crystal that really has none.", "With a U, an order of the d orbitals can distort a crystal far more than it really does."], "caution": "The crystal's structure or ground state is in some doubt; see the notes after the results.", "values": {"filled_shells": {"Mn 3d": {"electrons_per_atom": 4.8, "centre_eV": -3.8, "lower_mark_eV": -6.8, "upper_mark_eV": -1.0}, "Ti 3d": {"electrons_per_atom": 1.9, "centre_eV": -5.03, "lower_mark_eV": -8.3, "upper_mark_eV": -2.2}, "P 3p": {"electrons_per_atom": 1.0, "centre_eV": -6.07, "lower_mark_eV": -7.4, "upper_mark_eV": -3.3}, "O 2p": {"electrons_per_atom": 5.0, "centre_eV": -3.85, "lower_mark_eV": -7.5, "upper_mark_eV": -1.5}}, "shares_within_0.3_eV_of_the_valence_band_top_percent": {"O 2p": 53, "Mn 3d": 40, "P 3p": 1, "the rest": 6}, "shares_within_0.3_eV_of_the_conduction_band_bottom_percent": {"Mn 3d": 59, "O 2p": 27, "P 3p": 2, "Ti 3d": 1, "the rest": 11}, "shares_of_the_highest_filled_state_percent": {"O 2p": 54, "Mn 3d": 40, "P 3p": 1, "the rest": 6}, "shares_of_the_lowest_empty_state_percent": {"Mn 3d": 62, "O 2p": 22, "P 3p": 2, "Ti 3d": 2, "the rest": 12}, "other_spins_edge_below_the_valence_band_top_eV": 0.87, "other_spins_edge_above_the_conduction_band_bottom_eV": 0.98, "top_and_bottom_have_opposite_spins": false}, "structure": {"cell": {"a": 14.867, "b": 8.398, "c": 9.18, "beta": 124.82}, "sites": [["Sr", "4a", 0, 0.2334, 0], ["Mn", "4a", 0.1446, 0.2468, 0.4444], ["Ti", "4a", 0.3552, 0.252, 0.0457], ["P", "4a", 0.1045, 0.1011, 0.7425], ["P", "4a", 0.2488, 0.4642, 0.2337], ["P", "4a", 0.3941, 0.1044, 0.7477], ["O", "4a", 0.0102, 0.1908, 0.7318], ["O", "4a", 0.0926, 0.1016, 0.5683], ["O", "4a", 0.099, 0.0743, 0.2819], ["O", "4a", 0.1685, 0.4302, 0.576], ["O", "4a", 0.18, 0.3467, 0.2548], ["O", "4a", 0.2099, 0.1791, 0.8981], ["O", "4a", 0.2953, 0.1836, 0.5873], ["O", "4a", 0.3267, 0.4392, 0.9067], ["O", "4a", 0.3279, 0.376, 0.2028], ["O", "4a", 0.391, 0.0781, 0.2242], ["O", "4a", 0.4012, 0.1311, 0.921], ["O", "4a", 0.4947, 0.172, 0.7621]], "relaxed_in": "r²SCAN+U (U = 1.7 eV on Mn and 1.4 eV on Ti)", "starting_structure": "a guess, made by putting other elements into a known structure and scaling its cell"}, "ground_state": {"method": "r²SCAN+U", "program": "our DFT code", "energy_above_hull_meV_per_atom": 21, "magnetic_order": "ferromagnetic"}, "notes_on_the_results": {"notes": ["The remaining notes are on the crystal's structure and ground state.", "The crystal's relaxation began in space group R3c with 36 atoms in the primitive cell, and didn't keep that symmetry.", "The gap depends on the magnetic order: on the k-points of the final runs in r²SCAN+U, an order with opposed spins at +3.5 meV per Mn has a gap about 0.4 eV wider than the given order's.", "The electrons with a U may settle in several states, and this is the lowest that a search found in this cell."]}, "run_times": {"this_property": ["Our DFT code, r²SCAN+U single point with density of states, 2 runs (36 atoms, 4×4×4 k-mesh, 8×8×8 k-mesh for the density of states, spin-polarised): 12 to 14 min each on 16 vCPUs (AMD EPYC).", "Of these, the runs added for the analysis of the shells (methods run: r²SCAN+U) used 3.7 vCPU-hours.", "Of these, the runs added for the analysis of the band edges (methods run: r²SCAN+U) used 3.3 vCPU-hours.", "A calculation may also rest on runs that weren't added for it."]}}